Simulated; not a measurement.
{"reaction": "SnH3(OiPr) → SnH3 + OiPr", "what": "Loss of OiPr from trihydrido(isopropoxo)tin as a radical, in the gas", "ligands": {"OiPr": "isopropoxo"}, "about": "Each species is calculated as one uncharged molecule in vacuum, in its lowest form found, whatever its form in a real solid, liquid or vapour. Molecules are chosen to fill series, and some have never been made.", "series": ["Loss of OiPr from MH3(OiPr) as a radical, in the gas", "Loss of X from SnH3X as a radical, in the gas", "Loss of OiPr from Sn(OiPr)Z3 as a radical, in the gas"], "method": {"program": "The DFT code, in Gaussian basis sets, with all electrons and scalar relativity (X2C).", "structures": "Shapes, conformers and spins were searched with the learned potential OrbMol-v2. The lowest few of each spin were then relaxed in PBE0-D3(BJ), which also gave the harmonic vibrations. That used x2c-TZVPPall on C and H, and the energies' basis on other atoms.", "energies": "Single points on those structures, each with a search for lower electronic states, in x2c-TZVPPall (quadruple zeta from K on) with added diffuse functions, and with no counterpoise correction. Open shells are unrestricted, and so is a singlet where that lowers it. Each species has the spin that is lowest in ωB97M-V, which is the main method. ωB97M(2) is a double hybrid.", "CCSD(T)": "On restricted Hartree–Fock orbitals, in x2c-TZVPPall, plus MP2's change on going to x2c-QZVPPall with added diffuse functions. Hf to Hg instead have cc-pwCVTZ-PP and cc-pwCVQZ-PP, with core potentials. The valence is correlated, with any shells just under it, and the rest is frozen. It isn't extrapolated to a complete basis.", "thermal_terms": "An ideal gas at 1 bar, of rigid rotors with PBE0-D3(BJ)'s unscaled harmonic vibrations. The entropy of modes under about 100 cm⁻¹ is damped by Grimme's formula. Only one conformer counts, so entropies and free energies of floppy molecules are rough. All the methods share these terms, and the spin–orbit shift.", "charges_and_bond_orders": "Intrinsic charges and spin populations come from the DFT code's own form of intrinsic atomic orbitals, and bond orders are Wiberg–Mayer indices in similar orbitals.", "spin_orbit_coupling": "Its shift is that of self-consistent two-component PBE0, in a triple-zeta basis with spin–orbit core potentials on heavy atoms. A light degenerate radical has its first-order lowering instead, and a free F, Cl or Br atom has its hydride's shift plus that lowering (an atom's from the DFT code's built-in PBE atom)."}, "check_against_measurements": "This reaction counts as unchecked, as the check had too few cases like it. On 36 measured main-group bond enthalpies (nearly all to H, halogens or alkyls, and none of them to Ga or In), ωB97M-V is off by a mean of 10 kJ/mol (3.1%), and passes the marks that were set beforehand.", "check_of_the_search": "Of 139 random reactions that were searched again, with 2.5 times the effort and other random starts, 0 of 263 species and 2 of 32 saddles came out over 4 kJ/mol lower. The largest fall in a barrier was 41 kJ/mol (13%). The reaction enthalpies moved by a mean of 0.1 kJ/mol (0.04%). That leaves out 1 whose repeat hadn't ended.", "products_less_reactants": {"enthalpy_at_298_K_kJ_per_mol": {"ωB97M-V": 323.9, "PBE0-D3(BJ)": 309.1, "r²SCAN-D4": 304.1, "ωB97M(2)": 334.0, "CCSD(T)": 334.9}, "agreement": "The 5 values agree on its sign. They span 31 kJ/mol, or 10% of ωB97M-V's.", "its_parts_kJ_per_mol": {"ωB97M-V electronic energy": 336.7, "spin–orbit shift": -0.4, "PBE0-D3(BJ) zero-point energy": -15.2, "heating to 298 K": 2.7}, "PBE0-D3(BJ)_entropy_at_298_K_J_per_mol_K": 160, "ωB97M-V_Gibbs_energy_at_1_bar_kJ_per_mol": {"298 K": 276, "500 K": 242, "700 K": 209}, "D3(BJ)_dispersion's_part_of_PBE0's_value_kJ_per_mol": 9.2}, "the_broken_bond_in_PBE0-D3(BJ)": {"ligand": "OiPr", "distances_Å": {"Sn–O": 1.97}, "bond_order": 0.73, "relaxed_force_constant_N_per_m": 313, "ligand's_intrinsic_charge_e": -0.49, "ligand's_Bader_charge_e": -0.65, "electronic_energy_to_part_the_unrelaxed_fragments_kJ_per_mol": 328, "their_relaxation_afterwards_kJ_per_mol": {"the rest": -1, "the ligand": -5}}, "ceilings_on_the_rate": {"method": "A rough ceiling, as no path was searched: the equilibrium constant, times the rate at which the two products would rejoin if every collision of hard spheres 5 Å across did so, and at most kT/h. A barrier to rejoining, a change of spin or the need to line up makes the real rate lower, perhaps by powers of ten. It's the forward rate alone, in the high-pressure limit, so a small molecule at a reactor's pressure can be far slower, and a surface far faster. The rates aren't checked against measurements, and an error of 10 kJ/mol changes one 8-fold at 300 °C. The methods share their entropies, whose error can be tenfold too, and isn't in the spread.", "200 °C": {"log10_of_the_rate_per_s": {"ωB97M-V": -17.5, "PBE0-D3(BJ)": -15.8, "r²SCAN-D4": -15.3, "ωB97M(2)": -18.6, "CCSD(T)": -18.7}, "spread_across_methods_in_powers_of_ten": 3.4, "in_ωB97M-V": {"set_by": "the products' parting", "ΔH_kJ_per_mol": 323, "log10_of_the_prefactor_of_exp(−ΔH/RT)_per_s": 18.2}}, "300 °C": {"log10_of_the_rate_per_s": {"ωB97M-V": -11.2, "PBE0-D3(BJ)": -9.9, "r²SCAN-D4": -9.4, "ωB97M(2)": -12.1, "CCSD(T)": -12.2}, "spread_across_methods_in_powers_of_ten": 2.8, "in_ωB97M-V": {"set_by": "the products' parting", "ΔH_kJ_per_mol": 322, "log10_of_the_prefactor_of_exp(−ΔH/RT)_per_s": 18.1}}, "400 °C": {"log10_of_the_rate_per_s": {"ωB97M-V": -6.8, "PBE0-D3(BJ)": -5.7, "r²SCAN-D4": -5.3, "ωB97M(2)": -7.6, "CCSD(T)": -7.7}, "spread_across_methods_in_powers_of_ten": 2.4, "in_ωB97M-V": {"set_by": "the products' parting", "ΔH_kJ_per_mol": 321, "log10_of_the_prefactor_of_exp(−ΔH/RT)_per_s": 18.1}}}, "species": [{"species": "SnH3(OiPr)", "name": "trihydrido(isopropoxo)tin", "formula": "C3H10OSn", "spin": "singlet", "starts_relaxed": {"by the learned potential": 24, "by DFT, until clearly higher": 3}, "in_PBE0-D3(BJ)": {"bonds_to_the_centre": [{"ligand": "H", "count": 2, "distances_Å": {"Sn–H": 1.712}, "bond_order": 0.92, "relaxed_force_constant_N_per_m": 217, "ligand's_intrinsic_charge_e": -0.16}, {"ligand": "H", "count": 1, "distances_Å": {"Sn–H": 1.701}, "bond_order": 0.94, "relaxed_force_constant_N_per_m": 226, "ligand's_intrinsic_charge_e": -0.13}, {"ligand": "OiPr", "count": 1, "distances_Å": {"Sn–O": 1.97}, "bond_order": 0.73, "relaxed_force_constant_N_per_m": 313, "ligand's_intrinsic_charge_e": -0.49}], "angles_degrees": {"H–Sn–H": [111, 112, 114], "H–Sn–O": [104, 107, 109]}, "centre's_charge_e": {"intrinsic": 0.93, "Bader": 1.67}, "dipole_moment_D": 1.26, "highest_filled_level_eV": -7.44, "orbital_gap_eV": 7.0, "zero_point_energy_kJ_per_mol": 309.3, "entropy_at_298_K_J_per_mol_K": 380, "strongest_harmonic_infrared_bands_[cm⁻¹,km/mol]": [[684, 161], [703, 170], [1166, 89], [1933, 252], [1972, 135]], "atoms_Å": "Sn 0.000 0.000 0.000; H 0.626 -1.444 -0.674; H -1.550 0.403 -0.575; H 1.105 1.294 -0.167; C -0.037 -1.472 3.979; C 0.608 -1.161 2.644; C 1.951 -0.473 2.815; O -0.297 -0.356 1.915; H -1.001 -1.959 3.830; H -0.203 -0.547 4.535; H 0.599 -2.128 4.576; H 0.772 -2.112 2.110; H 1.819 0.482 3.327; H 2.635 -1.091 3.400; H 2.428 -0.278 1.850"}}, {"species": "SnH3", "name": "tin trihydride", "formula": "H3Sn", "spin": "doublet", "⟨S²⟩_in_ωB97M-V": 0.751, "starts_relaxed": {"by the learned potential": 16, "by DFT, until clearly higher": 3}, "in_PBE0-D3(BJ)": {"bonds_to_the_centre": [{"ligand": "H", "count": 3, "distances_Å": {"Sn–H": 1.716}, "bond_order": 0.96, "relaxed_force_constant_N_per_m": 209, "ligand's_intrinsic_charge_e": -0.13}], "angles_degrees": {"H–Sn–H": [110]}, "centre's_charge_e": {"intrinsic": 0.38, "Bader": 1.01}, "centre's_intrinsic_spin_population": 0.93, "dipole_moment_D": 0.27, "highest_filled_level_eV": -6.13, "orbital_gap_eV": 3.09, "zero_point_energy_kJ_per_mol": 46.1, "entropy_at_298_K_J_per_mol_K": 240, "strongest_harmonic_infrared_bands_[cm⁻¹,km/mol]": [[632, 93], [697, 132], [1870, 29], [1907, 440]], "atoms_Å": "Sn 0.000 0.000 0.000; H 1.246 -0.914 -0.747; H 0.474 1.646 0.113; H -0.314 -0.622 1.568"}}, {"species": "OiPr", "name": "isopropoxyl radical", "formula": "C3H7O", "smiles": "CC(C)[O]", "spin": "doublet", "⟨S²⟩_in_ωB97M-V": 0.754}], "run_times": ["search over shapes, conformers and spins, with the learned potential OrbMol-v2, 3 runs (4 to 15 atoms): 14 to 112 s each on 4 vCPUs (AMD EPYC).", "PBE0-D3(BJ) relaxations and vibrations, in the DFT code (15 atoms): 250 s on 8 vCPUs (AMD EPYC).", "single points in four functionals, with PBE0's charges and bond orders, in the DFT code (15 atoms): 89 s on 8 vCPUs (AMD EPYC).", "PBE0-D3(BJ) relaxations and vibrations, in the DFT code, 2 runs (4 to 11 atoms): 35 to 40 s each on 4 vCPUs (AMD EPYC).", "single points in four functionals, with PBE0's charges and bond orders, in the DFT code, 2 runs (4 to 11 atoms): 15 to 49 s each on 4 vCPUs (AMD EPYC).", "PBE0 single points without and with spin–orbit coupling, in the DFT code, 3 runs (4 to 15 atoms): 5 to 33 s each on 4 vCPUs (AMD EPYC).", "CCSD(T) in a triple-zeta basis, and MP2 in a quadruple-zeta one, in the DFT code (15 atoms): 106 s on 16 vCPUs (AMD EPYC).", "CCSD(T) in a triple-zeta basis, and MP2 in a quadruple-zeta one, in the DFT code (4 atoms): 10 s on 4 vCPUs (AMD EPYC).", "CCSD(T) in a triple-zeta basis, and MP2 in a quadruple-zeta one, in the DFT code (11 atoms): 95 s on 8 vCPUs (AMD EPYC).", "PBE0-D3(BJ) single points of the two unrelaxed fragments, in the DFT code (11 atoms): 9 s on 4 vCPUs (AMD EPYC)."]}